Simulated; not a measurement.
{"step": "HCl* → Cl* + H*", "covered_by": "SiCl*, 4 in the cell, or 3.8 a nm²", "face": "δ-Ni₂Si(100)", "about": "Part of a network of reactions for the thermal atomic layer deposition of Ni2Si on itself. The slab was cut from the crystal at rev-vdW-DF2's lattice (a = 5.016, b = 3.715, c = 7.040 Å), and is 6.9 Å thick, with its lowest 44% of atoms held and Ni outermost. In rev-vdW-DF2 it had the lowest surface energy, by only 1 to 3%, of 57 endings of 9 low-index faces that aren't polar, each in its smallest cell, at chemical potentials midway between those of the film's equilibria with its two neighbouring solids. In rev-vdW-DF2's tests of this slab with Cl, CO and an adatom, a finer k-mesh than the energies' moved an energy of adsorption by up to 0.007 eV (0.5%), a wider cell (where the site was the same) by 0.009 eV (0.7%), and more held layers by 0.07 eV (5.0%), where the percentages are of those energies' mean size. The film is taken to be this form of the crystal, though it may grow in another, or be amorphous.", "method": "Plane-wave PAW DFT in our DFT code. rev-vdW-DF2 made the structures and vibrations, from starts that learned potentials proposed, and r²SCAN+rVV10, optB88-vdW and RPBE are single points on those structures. optB88-vdW is close kin to rev-vdW-DF2, so their agreement shows little. RPBE has no dispersion, so it binds large fragments too weakly, to the slab and to each other. A star marks what is adsorbed. Energies are electronic, with no zero-point energy unless they say so. PET-MAD ran with D3 dispersion. The slab is Ni48Si24, with its lowest 32 atoms held, in a cell of 1.05 nm² by 22.5 Å, with a dipole correction. Its k-mesh is 2×2 shifted for structures and 3×3 for energies, which are extrapolated from a Gaussian smearing of 0.2 eV. Each energy had a search for lower electronic states. rev-vdW-DF2's also tested for a magnet, and the other methods have spin only where it found one. In a bond or a structure the slab's atoms are marked (s) and the layer's (l), and z is from the slab's highest atom under the layer alone. Atoms count as bonded within 1.22 times the sum of their covalent radii plus 0.1 Å, and hollows of different stacking aren't told apart. Wavenumbers are with the slab held still, so by the reduced mass the stretch of a bond to one of its atoms is too low, by up to about half where that atom is much the lighter. The layer is held still too, so the stretch of a heavy atom's bond to one of its light atoms can be several times too low. The layer's copies are spectators, and whatever the equation names is added to them. Every structure has that same count, which stay whole on the slab but are arranged anew, and its energy is taken against the layer alone, as its own search arranged it, which needn't be the lowest way. What is added can squeeze the spectators into the rest of a small cell, which can cost more than on a wide face at this coverage. Only a metal atom that is added, bare or in a complex, may bond to spectators, and not if one of its ligands is their like. Any other bond to one counts as another species, and so as another step. Whether such a layer would form, or last at a process's temperature, isn't tested here. Each reactant and product is at its lowest found, in a cell of its own with the whole layer.", "the_layer_alone_in_rev-vdW-DF2": {"copies_by_their_bonds": {"Si to 2 Ni": 2, "Si to 3 Ni": 1, "Si to 3 Ni and 1 Si": 1}, "contacts_of_bonding_length_between_copies": {"Si–Si": 3}}, "search": "The learned potential PET-MAD began 18 scans and 40 guesses with the bonds half made, tried tops in 64 further arrangements of the spectators, and refined the lowest. DFT tried 3 of its lowest paths, and a lower one may exist. Moves between sites, of the spectators too, are taken to be faster than the step.", "known_errors": ["Against 15 barriers of small molecules on Ru, Rh, Ir and NiAl, derived from measurements (three are those of functionals that match molecular beams, one of them RPBE), the mean absolute error was 0.41 eV (46% of the mean size) in rev-vdW-DF2, 0.50 (55%) in r²SCAN+rVV10, 0.35 (39%) in optB88-vdW and 0.16 (18%) in RPBE. On average rev-vdW-DF2 put the 7 from the gas 0.56 eV (77%) too low, the 5 splittings on the surface 0.29 eV (31%) too low and the 3 recombinations 0.28 eV (22%) too high. In rev-vdW-DF2, 29 differences between them of over 0.2 eV (0.87 on average) were 58% off, and 86% had the right sign. So rev-vdW-DF2 missed our pass mark (0.2 eV and 25%, with differences under 50% off and 85% right in sign). RPBE met it. Trends between faces are barely tested. No measured case had a halogen, a precursor or a large ligand, or was on Mo or a silicide.", "That check is of clean faces. Among spectators only two values were checked, water's binding among O on Ru and CO's barrier to burning among O on Rh (with 0.44 of a layer, against the measured 0.5), and the mean absolute error was 0.18 eV (20% of the mean size) in rev-vdW-DF2, 0.33 (37%) in r²SCAN+rVV10, 0.18 (21%) in optB88-vdW and 0.27 (30%) in RPBE. These are too few for a pass.", "A lower arrangement may exist. A fragment that is no step's reactant has seldom had such a start.", "Of 161 random states and tops on covered faces, a search twice as long from another seed found one lower by over 0.1 eV for 29 (18%), by 1.12 eV at most, and only a higher one for 25. It found one for 1 of the 2 that had none.", "In 14 random cases with no spin in the narrower cells, VASP's r²SCAN+rVV10 gave the saddles' heights over their two ends within 0.008 eV of this program's on average (1.0% of their mean size), and 0.04 eV at worst."], "outcome": "The top is a saddle that was converged on DFT's forces, with a negative curvature along its mode. DFT relaxations from its two sides gave the structures before and after it. Those could stop at 0.05 eV/Å, so either may be a shelf and no true minimum.", "top_above_the_reactants_eV": {"covered": {"rev-vdW-DF2": 0.1, "r²SCAN+rVV10": 0.1, "optB88-vdW": 0.13, "RPBE": 0.22, "range": "0.12 eV, 87% of their mean size (0.03 eV without RPBE)"}}, "top_above_the_free_molecule_eV": {"covered": {"rev-vdW-DF2": -0.62, "r²SCAN+rVV10": -0.72, "optB88-vdW": -0.6, "RPBE": -0.03, "range": "0.69 eV, 140% of their mean size (0.12 eV without RPBE)", "signs": "too near zero to tell"}, "clean": {"rev-vdW-DF2": -0.43, "r²SCAN+rVV10": -0.54, "optB88-vdW": -0.42, "RPBE": -0.06}}, "top_above_the_products_eV": {"covered": {"rev-vdW-DF2": 0.81, "r²SCAN+rVV10": 0.93, "optB88-vdW": 0.77, "RPBE": 0.8, "range": "0.16 eV, 19% of their mean size (0.16 eV without RPBE)"}, "clean": {"rev-vdW-DF2": 1.12, "r²SCAN+rVV10": 1.21, "optB88-vdW": 1.11, "RPBE": 1.0}}, "reaction_energy_eV": {"covered": {"rev-vdW-DF2": -0.71, "r²SCAN+rVV10": -0.83, "optB88-vdW": -0.63, "RPBE": -0.58, "range": "0.25 eV, 36% of their mean size (0.20 eV without RPBE)", "signs": "agree"}}, "rise_of_the_top_from_the_clean_face_eV": {"rev-vdW-DF2": -0.19, "r²SCAN+rVV10": -0.18, "optB88-vdW": -0.19, "RPBE": 0.03, "range": "0.22 eV, 149% of their mean size (0.01 eV without RPBE)", "signs": "too near zero to tell"}, "rates": {"about": "By transition-state theory, at kT/h over the highest in free energy of the top and the two sides, with no tunnelling, diffusion or count of equivalent paths. Where two fragments meet, a constant is per site, and is to be multiplied by both coverages. The adsorbate's atoms vibrate harmonically on a rigid slab, with imaginary modes and those under 50 cm⁻¹ raised to that, which understates the entropy of what is loosely bound. They leave out the layer's own vibrations and the entropy of its arrangements.", "°C": [200, 300, 400], "forward": {"rev-vdW-DF2_zero_point_change_to_the_top_eV": -0.09, "rev-vdW-DF2_prefactor_over_the_top_at_300_°C_per_s": "1.5e+12", "log10_rate_constant_per_s": {"rev-vdW-DF2": [12.1, 12.1, 12.1], "r²SCAN+rVV10": [12.0, 12.1, 12.1], "optB88-vdW": [11.8, 11.8, 11.9], "RPBE": [10.8, 11.0, 11.2], "range": [1.3, 1.1, 0.9], "range_without_RPBE": [0.3, 0.3, 0.2]}}, "backward": {"rev-vdW-DF2_zero_point_change_to_the_top_eV": -0.06, "rev-vdW-DF2_prefactor_over_the_top_at_300_°C_per_s": "6.1e+12", "log10_rate_constant_per_s": {"rev-vdW-DF2": [4.7, 6.2, 7.2], "r²SCAN+rVV10": [3.4, 5.1, 6.2], "optB88-vdW": [5.2, 6.5, 7.5], "RPBE": [4.8, 6.2, 7.2], "range": [1.8, 1.4, 1.3], "range_without_RPBE": [1.8, 1.4, 1.3]}}, "from_the_gas": {"about": "Of an ideal gas that is trapped at every collision, and then either leaves or takes this step, on 15 sites a nm². It assumes a free way to where the path begins, which may be a ready hole in the layer, so the real chance may be orders of magnitude lower.", "collisions_per_site_and_s_at_10_Pa": [13000.0, 12000.0, 11000.0], "log10_chance_per_collision_if_the_way_in_is_free": {"rev-vdW-DF2": [0.0, 0.0, 0.0], "r²SCAN+rVV10": [0.0, 0.0, 0.0], "optB88-vdW": [0.0, 0.0, 0.0], "RPBE": [-2.0, -2.0, -2.1], "range": [2.0, 2.0, 2.1], "range_without_RPBE": [0.0, 0.0, 0.0]}}}, "in_rev-vdW-DF2": {"apart": {"HCl*": "Cl to 1 Ni", "Cl*": "Cl to 2 Ni", "H*": "H to 2 Ni"}, "along_the_path": {"before": {"eV_against_the_top_on_the_structures_mesh": -0.1, "parting_Cl1–H2_Å": 1.32, "bonded": "Cl to 1 Ni"}, "top": {"eV_against_the_top_on_the_structures_mesh": 0.0, "parting_Cl1–H2_Å": 1.47, "bonded": "Cl to 1 Ni"}, "after": {"eV_against_the_top_on_the_structures_mesh": -0.24, "parting_Cl1–H2_Å": 3.21, "bonded": "Cl to 1 Ni; H to 1 Ni"}}, "at_the_top": {"bonds_to_the_slab_Å": {"Cl1–Ni(s)": [2.31]}, "own_bonds_Å": {"Cl1–H2": 1.47}, "bader_charge_e": -0.13, "bader_charges_e": {"Cl1": -0.34, "H2": 0.22}, "work_function_eV": {"the_layer_alone": 5.46, "with_it": 5.5}, "wavenumbers_cm-1": "72i 71 166 524 565 885", "to_the_nearest_spectators_Å": ["H2–Si(l) 2.80", "H2–Si(l) 3.20", "Cl1–Cl(l) 4.88"], "structure_Å": "Cl1 0.00 0.00 2.00; H2 1.00 -0.85 1.33; Ni(s) -0.56 0.87 -0.06; Si(l) 3.80 -0.86 1.38; Si(l) 3.01 -3.32 1.02; Cl(l) -3.77 -2.85 3.17"}}, "notes": ["On the clean face, the saddle's mode hardly changes the reacting Cl–H distance, so it's mainly another motion, such as a turn, a slide or an approach to the slab."], "doubts": ["The barrier to getting through the layer from the gas has no estimate here, and may be what limits this step."], "run_times": ["a search for a fragment's layers with the learned potential PET-MAD (100 atoms): 3,895 s on 16 vCPUs (AMD EPYC).", "anneals by molecular dynamics, and relaxations with a learned potential, and not DFT (80 atoms): 103 s on one shared H100.", "relaxations with a learned potential, and not DFT (80 atoms): 2 s on one shared H100.", "rev-vdW-DF2 relaxation of a slab in our DFT code, 5 runs (80 atoms): 55 to 97 s each on 16 vCPUs (AMD EPYC).", "rev-vdW-DF2 single point on a slab in our DFT code, with a search for lower electronic states, 4 runs (80 to 82 atoms): 34 to 333 s each on 16 vCPUs (AMD EPYC, Intel Xeon).", "a search for a fragment's poses with the learned potential PET-MAD (74 atoms): 149 s on 16 vCPUs (AMD EPYC).", "a search for a step's saddles with the learned potential PET-MAD, 2 runs (74 to 82 atoms): 640 to 1,109 s each on 16 vCPUs (AMD EPYC).", "a search for a fragment's poses among spectators with the learned potential PET-MAD (82 atoms): 236 s on 16 vCPUs (Intel Xeon).", "rev-vdW-DF2 search for a saddle and its ends in our DFT code, with the learned potential PET-MAD choosing the steps (82 atoms): 988 s on 16 vCPUs (Intel Xeon).", "r²SCAN+rVV10 single point on a slab in our DFT code, with a search for lower electronic states, 2 runs (80 to 82 atoms): 254 to 313 s each on 16 vCPUs (Intel Xeon).", "optB88-vdW single point on a slab in our DFT code, with a search for lower electronic states, 2 runs (80 to 82 atoms): 44 to 80 s each on 16 vCPUs (AMD EPYC, Intel Xeon).", "RPBE single point on a slab in our DFT code, with a search for lower electronic states, 2 runs (80 to 82 atoms): 104 to 147 s each on 16 vCPUs (Intel Xeon).", "rev-vdW-DF2 force constants of an adsorbate by finite differences in our DFT code (82 atoms): 303 s on 16 vCPUs (Intel Xeon)."]}